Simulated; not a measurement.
{"formula": "C10H15CaNO9P2", "space_group": "P-1", "property": "band gap under pressure", "method": {"name": "r²SCAN+rVV10, from cells of slightly less and more volume with the shape and atoms relaxed, at 0 K", "program": "dft", "known_error": "In our tests of r²SCAN on nine mostly stiff crystals without moments, the gap's dE/d ln V was on average 1.0 eV from the measured one and its dE/dP 7 meV per GPa, though a soft crystal's error per GPa can be many times that."}, "notes": ["Its molecules, chains or layers are only weakly bound to one another, so the modulus, and any slope per GPa, is rough.", "The remaining notes are on the crystal's structure and ground state.", "The gap in r²SCAN+rVV10 is typically 20 to 30% too narrow, by our tests."], "caution": "Some of these results are doubtful; see the notes after them.", "values": {"gap_slope_with_pressure_meV_per_GPa": 17.8, "gap_slope_with_log_volume_eV": -0.46, "least_direct_gap_slope_with_log_volume_eV": -0.64, "hydrostatic_bulk_modulus_GPa": 26.1}, "structure": {"cell": {"a": 6.956, "b": 7.912, "c": 13.991, "alpha": 99.38, "beta": 94.17, "gamma": 101.75}, "sites": [["Ca", "2i", 0.0899, 0.248, 0.3842], ["C", "2i", 0.0251, 0.7415, 0.953], ["C", "2i", 0.0265, 0.2061, 0.9539], ["C", "2i", 0.098, 0.7926, 0.1277], ["C", "2i", 0.1132, 0.2718, 0.135], ["C", "2i", 0.2054, 0.6934, 0.9423], ["C", "2i", 0.273, 0.7343, 0.1173], ["C", "2i", 0.3279, 0.6888, 0.0242], ["C", "2i", 0.3962, 0.7092, 0.2041], ["C", "2i", 0.4223, 0.1634, 0.6312], ["C", "2i", 0.43, 0.9726, 0.7586], ["P", "2i", 0.1742, 0.2043, 0.6426], ["P", "2i", 0.427, 0.7691, 0.6722], ["O", "2i", 0.038, 0.0468, 0.6657], ["O", "2i", 0.0586, 0.2764, 0.217], ["O", "2i", 0.1211, 0.2638, 0.5495], ["O", "2i", 0.1839, 0.5604, 0.4194], ["O", "2i", 0.1918, 0.3567, 0.7326], ["O", "2i", 0.2326, 0.7165, 0.6078], ["O", "2i", 0.2976, 0.2838, 0.1177], ["O", "2i", 0.3931, 0.1807, 0.3802], ["O", "2i", 0.4492, 0.6343, 0.7378], ["N", "2i", 0.4646, 0.8731, 0.2809], ["H", "2i", 0.0552, 0.8327, 0.1993], ["H", "2i", 0.0655, 0.6083, 0.4131], ["H", "2i", 0.1654, 0.1662, 0.946], ["H", "2i", 0.2456, 0.6552, 0.8698], ["H", "2i", 0.2875, 0.4713, 0.7292], ["H", "2i", 0.2301, 0.6081, 0.4888], ["H", "2i", 0.2827, 0.9904, 0.7726], ["H", "2i", 0.3134, 0.6122, 0.2418], ["H", "2i", 0.3427, 0.912, 0.3073], ["H", "2i", 0.4086, 0.0498, 0.5732], ["H", "2i", 0.3945, 0.3129, 0.1818], ["H", "2i", 0.4659, 0.6472, 0.0155], ["H", "2i", 0.4715, 0.3332, 0.8172], ["H", "2i", 0.4845, 0.724, 0.3908], ["H", "2i", 0.5152, 0.9708, 0.8269]], "relaxed_in": "r²SCAN+rVV10", "starting_structure": "a measured one from the Crystallography Open Database"}, "ground_state": {"method": "r²SCAN+rVV10", "program": "dft", "energy_above_hull_meV_per_atom": 156, "band_gap_eV": 3.76, "magnetic_order": "none"}, "notes_on_the_results": {"notes": ["With 2% less and more volume (steps of 0.02 in ln V), and the shape and atoms relaxed, the pressure changes by +0.55 and −0.49 GPa, which is a bulk modulus of 26.1 GPa. Each 1% of volume changes a by 0.27%, b by 0.48% and c by 0.32%, and the angles too.", "The r²SCAN+rVV10 gap changes by +9 meV when squeezed and by −10 meV when stretched, so dE/d ln V is −0.46 eV and dE/dP is 17.8 meV per GPa.", "The least direct gap changes by +13 meV when squeezed and by −13 meV when stretched, so its dE/d ln V is −0.64 eV and its dE/dP is 24.6 meV per GPa.", "A slope of under 1 eV in the volume is within the method's error, so even its sign is unsure."]}, "run_times": {"this_property": ["r²SCAN+rVV10 relaxation in a fixed cell, 11 runs (76 atoms, 64 k-points): from 53 s (2 steps) to 2.7 min (10 steps) on 16 vCPUs (AMD EPYC), summing to 19 min.", "r²SCAN+rVV10 single point with band energies, 3 runs (76 atoms, 18 k-points): from 14 s (bands at 36 k-points) to 27 s (bands at 46 k-points) on 16 vCPUs (AMD EPYC), summing to 60 s.", "Together these used 5.3 vCPU-hours."]}}